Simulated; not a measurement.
{"formula": "Nb2V4Au3C3", "space_group": "C2/c", "property": "plasma frequency and Fermi velocity", "method": {"name": "r²SCAN", "program": "The DFT code and BoltzTraP2 26.3.1", "known_error": "In our tests on 28 metals, its plasma frequencies missed the measured ones by 13% in the median and were mostly too high, most of all in the magnets Fe and FeSn, at 1.7 and 2.6 times the measured."}, "notes": ["BoltzTraP2 interpolated the bands from 12171 irreducible k-points. The sums over the Fermi surface are at 300 K, without spin–orbit coupling. The plasma frequency is Drude's, unscreened. All electrons are taken to have one mean free path λ, which isn't calculated. Correlations that make electrons heavier are left out."], "structure": {"cell": {"a": 9.132, "b": 5.274, "c": 13.535, "beta": 103.01}, "sites": [["Nb", "8f", 0.0503, 0.0819, 0.9052], ["V", "8f", 0.1088, 0.4136, 0.0765], ["V", "8f", 0.226, 0.4182, 0.4234], ["Au", "4e", 0, 0.5337, 0.25], ["Au", "8f", 0.1921, 0.1087, 0.2504], ["C", "4c", 0.25, 0.25, 0], ["C", "8f", 0.0843, 0.2531, 0.5]], "relaxed_in": "r²SCAN", "starting_structure": "a calculated one from the Open Quantum Materials Database"}, "values": {"plasma_frequency_eV": 3.37, "rms_fermi_velocity_1e5_m_per_s": 2.84, "resistivity_times_mean_free_path_1e-16_ohm_m2": 13.4, "lowest_plasma_frequency_eV": 2.68, "highest_plasma_frequency_eV": 3.66, "resistivity_times_mean_free_path_along_best_axis_1e-16_ohm_m2": 11.5, "resistivity_times_mean_free_path_along_worst_axis_1e-16_ohm_m2": 19.8}, "ground_state": {"method": "r²SCAN", "program": "dft", "energy_above_hull_meV_per_atom": 16, "magnetic_order": "none"}, "notes_on_the_results": {"notes": ["The plasma frequency is 2.68 eV at 2° from the normal to the ab plane and 3.66 across that direction, with a root mean square of 3.37. On their own k-mesh, these sums have 0.71 states per eV and atom at the Fermi level.", "The resistivity times λ is 11.5 × 10⁻¹⁶ Ω m² at 4° from a, 11.7 along b and 19.8 at 4° from the normal to the ab plane, with a harmonic mean of 13.4."]}, "run_times": {"this_property": ["r²SCAN single point with band energies, 30 runs (24 atoms, 160 k-points): from 24 s (bands at 70 k-points) to 7.7 min (bands at 811 k-points) on 16 vCPUs, summing to 71 min.", "BoltzTraP2, band interpolation and Boltzmann transport, 4 runs (24 atoms, 12 bands): from 3 s (70 irreducible k-points) to 11 s (1,469 irreducible k-points) on 4 vCPUs (AMD EPYC), summing to 21 s.", "BoltzTraP2, band interpolation and Boltzmann transport, 2 runs (24 atoms, 12 bands): 44 s (4,016 irreducible k-points) and 7.8 min (12,171 irreducible k-points) on 32 vCPUs.", "Together these used 23 vCPU-hours."]}}